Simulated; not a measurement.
{"formula": "VMnGa2", "space_group": "P4/mmm", "property": "magnetic ground state among collinear orders", "method": {"name": "r²SCAN", "program": "dft", "known_error": "On metals of V to Ni other than oxides and halides in our tests, it told rightly whether a magnet has a net moment or is an antiferromagnet in 82 of 96, made strong magnets' net moments 14% too large on average, and gave moments to 13 of 22 that have no magnetic order. Its competing phases and elements may have used any of our builds. Put on one zero, their energies agreed within 0.13 meV per atom in nine of ten, but about one magnetic run in fifty ended in another state."}, "notes": ["The moments are spins alone, and a site's is that within a sphere whose radius is about 0.4 of its atom's shortest bond.", "The polarisation is averaged over about 0.1 eV.", "Moments that are too large can reverse the polarisation's sign, as they do in iron.", "In our tests r²SCAN made most magnetic metals' net moments too large, a few by over half. A weak moment can be several times too large, and even a large one may not be real."], "caution": "Some of these results are doubtful; see the notes after them.", "values": {"magnetic_order": "ferrimagnetic", "kind_of_order_is_decided_in_this_method": true, "net_moment_μB_per_formula_unit": 2.47, "magnetisation_T": 0.51, "site_moments_μB": {"V": -1.06, "Mn": 3.57}, "spin_polarisation_at_fermi_level_percent": 16, "list_of_orders": [{"order": "parallel spins on Mn with V opposed", "energy_meV_per_magnetic_atom": 0}, {"order": "spins opposed in all of the Mn–Mn pairs at 3.82 Å and all at 3.88 Å (no moment on V)", "energy_meV_per_magnetic_atom": 21}, {"order": "spins opposed in all of the Mn–V pairs at 2.70 Å, 1/4 of the Mn–Mn pairs at 3.82 Å, none of the V–V pairs at 3.88 Å and none of the Mn–Mn pairs at 3.88 Å (0.9 μB on only half of the V)", "energy_meV_per_magnetic_atom": 46}]}, "structure": {"cell": {"a": 3.817, "c": 3.885}, "sites": [["V", "1a", 0, 0, 0], ["Mn", "1c", 0.5, 0.5, 0], ["Ga", "2e", 0, 0.5, 0.5]], "relaxed_in": "r²SCAN", "starting_structure": "a calculated one from the Alexandria database"}, "ground_state": {"method": "r²SCAN", "program": "dft", "energy_above_hull_meV_per_atom": 55}, "notes_on_the_results": {"notes": ["By their coarse meshes of k-points, the list's energies can be several meV off.", "Spins are opposed in all of the Mn–V pairs at 2.70 Å and in none of the Mn–Mn pairs at 3.82 Å.", "This is the lowest state found from eight collinear starts. The list's distances and energies, per V or Mn atom, are from rougher runs with fewer k-points, on the structure relaxed from parallel spins. With the two compared states relaxed and with the full k-points, the best other state whose large spins aren't parallel lies 17.1 meV per V or Mn atom higher. The list leaves out further states, from +77 up."]}}